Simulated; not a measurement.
{"formula": "Sc2ZrPd4Si4", "space_group": "Immm", "property": "orbital make-up of the electronic states", "method": {"name": "r²SCAN, with Löwdin's projections of the states", "program": "our DFT code", "known_error": "In our tests on 61 crystals, our DFT code and VASP agreed within 0.05 eV on a centre and 1 point on a share nine times in ten, but another choice of orbitals often changes a share by 10 to 60% of itself, and typically moves a centre by 0.1 eV, or by 0.3 for an early metal's d and 0.7 for a metal's p."}, "notes": ["Our DFT code projects the states on free atoms' orbitals, made orthogonal by Löwdin's method, and our own script averages over energy, so counts and shares are approximate.", "A shell's centre is the mean energy of the middle 80% of its filled states, over all its element's atoms, and its marks are the means around their 10% and 90% points. Its count includes its share of the bonds, so a formally empty shell has one too.", "Energies are from the Fermi level, and states are counted down to −12 eV, or −17 for Sc 3d, Zr 4d and Si 3p. A shell may have gaps between its marks, so its centre is a mean and needn't be a level. Weight in a distant band can pull a mark far out, and the centre too.", "Densities of states are of both spins, and are converged to about 5%, except beside narrow peaks and in dips. Those at the Fermi level are averaged over about 0.1 eV, so beside a steep edge they take in its tail.", "The rest of the states lies in shells that aren't named, such as most elements' outer s, or in no orbital, as between the atoms. Most metals' empty p shells aren't projected on, so their neighbours' counts and shares take in part of that weight.", "The d shell of Sc is wide enough to take in part of the neighbours' states, so its weight in the filled states and at the Fermi level can be too high."], "structure": {"cell": {"a": 3.951, "b": 6.804, "c": 13.137}, "sites": [["Sc", "4i", 0, 0, 0.378], ["Zr", "2b", 0, 0.5, 0.5], ["Pd", "8l", 0, 0.2025, 0.1742], ["Si", "4g", 0, 0.3127, 0], ["Si", "4j", 0.5, 0, 0.2177]], "relaxed_in": "r²SCAN", "starting_structure": "a calculated one from the Open Quantum Materials Database"}, "values": {"filled_shells": {"Sc 3d": {"electrons_per_atom": 1.9, "centre_eV": -2.27, "lower_mark_eV": -6.8, "upper_mark_eV": -0.3}, "Zr 4d": {"electrons_per_atom": 3.1, "centre_eV": -2.12, "lower_mark_eV": -6.1, "upper_mark_eV": -0.3}, "Pd 4d": {"electrons_per_atom": 9.2, "centre_eV": -4.1, "lower_mark_eV": -5.8, "upper_mark_eV": -2.2}, "Si 3p": {"electrons_per_atom": 3.1, "centre_eV": -3.44, "lower_mark_eV": -6.1, "upper_mark_eV": -0.7}}, "states_at_the_fermi_level_per_eV_per_atom": 0.59, "mean_states_per_eV_per_atom_in_ranges_from_the_fermi_level": {"−1.5 to 0 eV": 0.53, "−0.3 to 0 eV": 0.51, "0 to 0.3 eV": 0.44, "0 to 1.5 eV": 0.42}, "shares_at_the_fermi_level_percent": {"Si 3p": 26, "Sc 3d": 23, "Pd 4d": 23, "Zr 4d": 20, "the rest": 8}, "states_at_the_fermi_level_per_eV_per_atom_of_its_element": {"Sc 3d": 0.75, "Zr 4d": 1.34, "Pd 4d": 0.37, "Si 3p": 0.43}}, "ground_state": {"method": "r²SCAN", "program": "our DFT code", "energy_above_hull_meV_per_atom": 7, "magnetic_order": "none"}, "notes_on_the_results": {"notes": ["Within 1.5 eV of the Fermi level the density of states, per eV and atom and averaged over about 0.1 eV, is highest (0.71) at +1.35 eV. Within 1.5 eV of the Fermi level it is lowest (0.21) at +0.40 eV."]}, "run_times": {"this_property": ["Our DFT code, r²SCAN single point with density of states (11 atoms, 9×9×9 k-mesh, 17×17×17 k-mesh for the density of states): 52 s on 16 vCPUs (AMD EPYC)."]}}